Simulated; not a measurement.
{"formula": "CuCrO2", "space_group": "R-3m", "property": "the elastic constants, and the bulk, shear and Young's moduli", "method": {"name": "small strains, starting from the crystal as relaxed in optB88-vdW", "program": "VASP 6.6.1", "run_in": "optB88-vdW", "as_run": ["VASP strained the relaxed crystal, in optB88-vdW."], "by_quantity": ["bulk modulus: optB88-vdW, Hill's mean"], "in_general": "The cell is strained slightly along each independent direction, its atoms are relaxed, and the elastic constants are read from the stresses, in the ground state's own method and magnetic order. The moduli are Hill's means for a dense polycrystal at 0 K. They say how a perfect crystal gives at first, and nothing of when it yields or breaks. Our DFT code, VASP or ABINIT gives the forces and stresses, and our own scripts fit the constants to them. Outside our DFT code they also relax the atoms, and they correct VASP's stress for its cutoff."}, "notes": ["VASP strained the relaxed crystal, in optB88-vdW."], "structure": {"cell": {"a": 2.956, "c": 17.349}, "sites": [["Cu", "3a", 0, 0, 0], ["Cr", "3b", 0, 0, 0.5], ["O", "6c", 0, 0, 0.1071]], "relaxed_in": "optB88-vdW", "starting_structure": "a measured one from the Crystallography Open Database"}, "values": {"bulk_modulus_in_GPa": 155, "shear_modulus_in_GPa": 53, "Young's_modulus_in_GPa": 143}, "notes_on_the_results": {"notes": ["Elastic constants in GPa (atoms relaxed under strains of about 1%, x along a and y in the plane of a and b, averaged over magnetic domains): C₁₁ = 199, C₁₂ = 73.6, C₁₃ = 138, C₃₃ = 459, C₄₄ = 32.1, C₁₄ = −5.0.", "A polycrystal, by Hill's mean: bulk modulus 155 GPa, shear modulus 53.0 GPa, Young's modulus 143 GPa, Poisson's ratio 0.35."]}, "run_times": {"this_calculation": ["The learned potential PET-OMat, finite-difference Hessian to precondition DFT's relaxation, 13 runs (16 atoms): 10 to 12 s each on 4 vCPUs (Intel Xeon), summing to 2.3 min.", "VASP, optB88-vdW relaxation in a fixed cell for the elastic constants, 13 runs (16 atoms, 120 k-points, spin-polarised): from 7.2 min (2 steps) to 15 min (4 steps) on 32 vCPUs, summing to 2.4 h.", "Together these used 76 vCPU-hours."]}}